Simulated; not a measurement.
{"formula": "NaEuTiNbO6F", "space_group": "Imma", "property": "effective masses", "method": {"name": "r²SCAN without spin–orbit coupling or phonons, as the bare bands' conductivity masses, averaged over each edge's carriers at 300 K", "program": "The DFT code and BoltzTraP2 26.3.1"}, "notes": ["A carrier's mass is the harmonic mean over directions.", "The distance to the next band is the least at one k-point, among the states within 0.1 eV of the edge.", "A density-of-states mass is that of one band with both spins which would hold as many carriers.", "Spin–orbit coupling on its heavy atoms can change the masses markedly.", "The moments are held in their order, which a real crystal may have lost at 300 K. Another order, even of nearly the same energy, can halve or double a heavy mass.", "Coordinates of k are in the reciprocal axes of the conventional cell.", "The remaining notes are on the crystal's structure and ground state.", "r²SCAN puts Eu's filled 4f levels too high, which narrows the gap of a compound of divalent Eu or closes it, and its volume can be 5% too small. It also binds trivalent Eu too weakly, by about 0.6 eV for each Eu atom beyond its usual error, in our test against measurement.", "Beside the open 4f shell of trivalent Ce, Eu or Yb, the gap in r²SCAN usually opens at the 4f levels, and was 4 to 8 times too narrow in our tests on five oxides.", "r²SCAN can choose the wrong magnetic order, or give one to a crystal that really has none."], "caution": "Some of these results are doubtful; see the notes after them.", "structure": {"cell": {"a": 7.116, "b": 7.458, "c": 10.211}, "sites": [["Na", "4c", 0.25, 0.25, 0.25], ["Eu", "4a", 0, 0, 0], ["Ti", "4d", 0.25, 0.25, 0.75], ["Nb", "4b", 0, 0, 0.5], ["O", "4e", 0, 0.25, 0.4336], ["O", "4e", 0, 0.25, 0.8284], ["O", "16j", 0.2058, 0.0585, 0.6226], ["F", "4e", 0, 0.25, 0.1272]], "relaxed_in": "r²SCAN", "starting_structure": "a calculated one from the Materials Project"}, "values": {"electron_mass_mₑ": 6.6, "electron_masses_by_direction_mₑ": {"along a": 3.9, "along c": 8.5, "along b": 13}, "electron_density_of_states_mass_mₑ": 3.9, "effective_density_of_conduction_states_at_300_K_per_cm3": 1.9e+20, "conduction_bottom_at": "Γ", "distance_to_the_next_conduction_band_of_its_spin_eV": 0.02, "distance_to_the_conduction_bottom_of_the_other_spin_eV": 2.87, "hole_mass_mₑ": 2.1, "hole_masses_by_direction_mₑ": {"along a": 1.6, "along c": 2.2, "along b": 3.2}, "hole_density_of_states_mass_mₑ": 2.6, "effective_density_of_valence_states_at_300_K_per_cm3": 1e+20, "valence_top_at": "zone-boundary point k = (0, 0, 1)", "distance_to_the_next_valence_band_of_its_spin_eV": 0.0, "distance_to_the_valence_top_of_the_other_spin_eV": 0.05}, "ground_state": {"method": "r²SCAN", "program": "dft", "energy_above_hull_meV_per_atom": 22, "magnetic_order": "ferromagnetic", "kind_of_order_is_decided_in_this_method": false}, "notes_on_the_results": {"notes": ["The gap of these bands, 0.38 eV, is well under HSE06's, 2.29, so their edges may be other states than the real ones, or have other shapes.", "The remaining notes are on the crystal's structure and ground state.", "Its Eu has a moment of about 6 μB, which marks it as trivalent, or nearly so. The real trivalent ion has no moment in its ground state, since its orbital moment, which is left out here, cancels its spin. r²SCAN also puts its one empty majority-spin 4f level at or just above the Fermi level, which closes any real gap or makes it far too narrow.", "The magnetic order is undecided, since the lowest states are too close to rank with confidence.", "The gap depends on the order: in r²SCAN and on the same k-points, another state, with opposed spins and no net moment, has a gap that is 0.08 eV wider."], "on_the_method": {"known_error": "We have no test on magnets or on bands as narrow as its electrons', whose masses depend strongly on the functional, and whose real carriers often hop as small polarons."}}, "run_times": {"this_property": ["r²SCAN single point with band energies, 6 runs (22 atoms, 192 k-points, spin-polarised): from 15 s (bands at 1 k-point) to 2.0 min (bands at 244 k-points) on 16 vCPUs (Intel Xeon), summing to 7.3 min.", "BoltzTraP2, band interpolation and Boltzmann transport (22 atoms, 14 bands, 495 irreducible k-points): 8 s on 4 vCPUs (AMD EPYC).", "Together these used 2.0 vCPU-hours."]}}